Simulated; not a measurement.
{"formula": "La3Au3Sb4", "space_group": "I-43d", "property": "electric field gradients and quadrupole couplings", "method": {"name": "r²SCAN+rVV10", "program": "dft", "known_error": "These runs use's own PAW data, which differ from the ground state's."}, "notes": ["The gradients are for atoms at rest. Vzz is the tensor's principal value of largest size. A coupling is the size of eQVzz/h, for the isotope's tabulated quadrupole moment Q (Stone, IAEA, INDC(NDS)-0833, 2021).", "Spin–orbit coupling is left out, which can move the gradients at and beside Au and Sb. In our tests it moved some heavy elements' by next to nothing, and Bi's in Bi₂Se₃ by over half.", "The remaining notes are on the crystal's structure and ground state.", "Without spin–orbit coupling, a narrow gap in r²SCAN+rVV10 of a compound of Sb, Te, Hg or Tl can be too wide as well as too narrow.", "With spin–orbit coupling a gap in r²SCAN+rVV10 is usually too narrow, so it needn't be nearer the real one than the gap without."], "caution": "The crystal's structure or ground state is in some doubt; see the notes after the results.", "structure": {"cell": {"a": 10.158}, "sites": [["La", "12a", 0.375, 0, 0.25], ["Au", "12b", 0.875, 0, 0.25], ["Sb", "16c", 0.0846, 0.0846, 0.0846]], "relaxed_in": "r²SCAN+rVV10", "starting_structure": "a calculated one from the Materials Project"}, "values": {"sites": {"La": {"Vzz_1e21_V_per_m2": 4.53, "asymmetry": 0.0, "isotope": "139La", "quadrupole_coupling_size_MHz": 22.6, "highest_NQR_line_MHz": 4.84}, "Au": {"Vzz_1e21_V_per_m2": -2.65, "asymmetry": 0.0, "Vzz_axis": "along ⟨100⟩", "isotope": "197Au", "quadrupole_coupling_size_MHz": 35.0, "highest_NQR_line_MHz": 17.5}, "Sb": {"Vzz_1e21_V_per_m2": -24.7, "asymmetry": 0.0, "isotope": "121Sb", "quadrupole_coupling_size_MHz": 324, "highest_NQR_line_MHz": 97.3}}}, "ground_state": {"method": "r²SCAN+rVV10", "program": "dft", "energy_above_hull_meV_per_atom": 0, "magnetic_order": "none"}, "notes_on_the_results": {"notes": ["Among the atoms of Au, Vzz lies along 3 different directions.", "By Löwdin's projections in the DFT code, Au's d orbitals hold 9.57 electrons, and dxy + dx²−y² − (dxz + dyz)/2 − dz² is +0.01, with z along the axis of Vzz. These counts move charge from anions to cations, so they compare only between sites with like neighbours, and to about 0.03 electron. A positive imbalance makes Vzz more positive, but uneven p orbitals, which aren't counted, often outweigh it.", "The gradient at Au is less sure than the known error says. Those of linear gold(I) were 11 to 38% too small, and those of square-planar gold(III) up to 1.9 mm/s off, most of all where the measured one is near zero.", "The remaining notes are on the crystal's structure and ground state.", "The ground state's band edges weren't searched for again with spin–orbit coupling, so its gap with that may be too wide."]}, "run_times": {"this_property": ["r²SCAN+rVV10 single point with electric field gradients (20 atoms, 5×5×5 k-mesh): 38 s on 4 vCPUs (Intel Xeon).", "r²SCAN+rVV10 single point (20 atoms, 5×5×5 k-mesh): 63 s on 4 vCPUs (AMD EPYC).", "Together these used 6.7 vCPU-minutes."]}}